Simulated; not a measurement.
{"formula": "Ti2NbSb2", "space_group": "Cmc2_1", "property": "orbital make-up of the electronic states", "method": {"name": "r²SCAN, with Löwdin's projections of the states", "program": "our DFT code", "known_error": "In our tests on 61 crystals, our DFT code and VASP agreed within 0.05 eV on a centre and 1 point on a share nine times in ten, but another choice of orbitals often changes a share by 10 to 60% of itself, and typically moves a centre by 0.1 eV, or by 0.3 for an early metal's d and 0.7 for a metal's p."}, "notes": ["Our DFT code projects the states on free atoms' orbitals, made orthogonal by Löwdin's method, and our own script averages over energy, so counts and shares are approximate.", "A shell's centre is the mean energy of the middle 80% of its filled states, over all its element's atoms, and its marks are the means around their 10% and 90% points. Its count includes its share of the bonds, so a formally empty shell has one too.", "Energies are from the Fermi level, and states are counted down to −17 eV. A shell may have gaps between its marks, so its centre is a mean and needn't be a level. Weight in a distant band can pull a mark far out, and the centre too.", "Densities of states are of both spins, and are converged to about 5%, except beside narrow peaks and in dips. Those at the Fermi level are averaged over about 0.1 eV, so beside a steep edge they take in its tail.", "The rest of the states lies in shells that aren't named, such as most elements' outer s, or in no orbital, as between the atoms. Most metals' empty p shells aren't projected on, so their neighbours' counts and shares take in part of that weight.", "These states are calculated without spin–orbit coupling, which would split Sb 5p."], "caution": "The crystal's structure or ground state is in some doubt; see the notes after the results.", "values": {"filled_shells": {"Ti 3d": {"electrons_per_atom": 3.0, "centre_eV": -1.79, "lower_mark_eV": -4.9, "upper_mark_eV": -0.3}, "Nb 4d": {"electrons_per_atom": 4.5, "centre_eV": -1.9, "lower_mark_eV": -5.2, "upper_mark_eV": -0.6}, "Sb 5s": {"electrons_per_atom": 1.5, "centre_eV": -10.25, "lower_mark_eV": -11.2, "upper_mark_eV": -8.1}, "Sb 5p": {"electrons_per_atom": 3.7, "centre_eV": -3.63, "lower_mark_eV": -5.4, "upper_mark_eV": -1.9}}, "states_at_the_fermi_level_per_eV_per_atom": 0.79, "mean_states_per_eV_per_atom_in_ranges_from_the_fermi_level": {"−1.5 to 0 eV": 0.83, "−0.3 to 0 eV": 0.62, "0 to 0.3 eV": 1.0, "0 to 1.5 eV": 1.09}, "shares_at_the_fermi_level_percent": {"Ti 3d": 66, "Nb 4d": 21, "Sb 5p": 7, "Sb 5s": 1, "the rest": 5}, "states_at_the_fermi_level_per_eV_per_atom_of_its_element": {"Ti 3d": 1.31, "Nb 4d": 0.83, "Sb 5s": 0.012, "Sb 5p": 0.14}}, "structure": {"cell": {"a": 3.968, "b": 15.127, "c": 6.77}, "sites": [["Ti", "4a", 0, 0.0268, 0], ["Ti", "4a", 0, 0.1726, 0.3449], ["Nb", "4a", 0, 0.3662, 0.1613], ["Sb", "4a", 0, 0.2036, 0.9319], ["Sb", "4a", 0, 0.4518, 0.7783]], "relaxed_in": "r²SCAN", "starting_structure": "a calculated one from the Alexandria database"}, "ground_state": {"method": "r²SCAN", "program": "our DFT code", "energy_above_hull_meV_per_atom": 91, "magnetic_order": "antiferromagnetic", "kind_of_order_is_decided_in_this_method": false}, "notes_on_the_results": {"notes": ["Within 1.5 eV of the Fermi level the density of states, per eV and atom and averaged over about 0.1 eV, is highest (1.76) at +1.30 eV. Within 1.5 eV of the Fermi level it is lowest (0.35) at −0.35 eV.", "The remaining notes are on the crystal's structure and ground state.", "The magnetic order is undecided, since the lowest states are too close to rank with confidence. Only some starts reach its moments, and DFT often gives such a metal moments that the real one lacks, so this one's may not be real."]}, "run_times": {"this_property": ["Our DFT code, r²SCAN single point with density of states (20 atoms, 150 k-points, 810-point k-mesh for the density of states, spin-polarised): 9.4 min on 16 vCPUs (AMD EPYC)."]}}